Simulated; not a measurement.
{"material": "amorphous SiO₂/largely crystalline HfO₂ with an oxide layer of 75% Dy and 25% Ge", "family": "dipole layers between amorphous silica and largely crystalline hafnia", "design": {"dopant": "Ge", "codopant": "Dy", "share": 75}, "added_cations_1e14_per_cm2": {"Dy": 5.44, "Ge": 1.81}, "method": "Learned potentials made this structure. NEP89 quenched the two films, and PET-MAD relaxed them, and then, with every mass set to 25 u, melted the middle of the stack at 5000 K, held it at 3200 K for 4.5 ps, cooled it to 1400 K in 9 ps and then to 100 K, and relaxed it. r²SCAN in our DFT code at 500 eV (PAW, Γ point, dipole correction) then relaxed it for up to 12 steps, towards 0.12 eV/Å. Atoms tagged 0 stayed where the potentials put them, and those tagged 2 moved as one body. The undoped stacks' and crystalline oxides' values were calculated beforehand in our DFT code, with the same PAW files. A threshold shift is the vacuum step of a blank, which is the same stack with a layer of HfO₂, less this stack's. The learned potential is poor for open 4f shells, so it melted Y in place of Dy, and only the DFT relaxation tells the two apart. There Dy is trivalent, with its 4f electrons held in the core, so their levels are left out of the gap.", "check_against_measurements": "This method missed its check: for six elements, differences between mean shifts were 0.32 V off, where 0.25 was allowed and predicting no change gives 0.44. That supports a large change's direction, and not its size. The other quantities are unchecked. Measured with Dy alone, in other stacks: about −0.25 V from a 1 nm cap, of which an unknown share reached the interface (Van Elshocht et al., Journal of Vacuum Science and Technology B 27, 209, 2009). No measured shift was compared for Ge.", "limits": "There is no silicon channel, gate metal or fixed charge, and the layer was put at the interface by hand. The potentials have no explicit long-range electrostatics. PET-MAD's energies favour large dipoles more than r²SCAN's do, so it probably exaggerates differences between layers. The slab's free faces can set its gap. The melt's height is fixed by an assumed volume for each oxide, which the added thickness mostly repeats.", "note": "This is one small glass. Its step scatters from glass to glass by 0.6 to 1.2 V, depending on the layer, so only the mean of many is a prediction. A state's shares are as our DFT code divides it among the atoms, and another division would give other shares.", "caution": "Some of these results are doubtful; see the notes after them.", "zero_of_the_shifts": "The blank only adds HfO₂ to HfO₂, which should shift nothing, yet its vacuum step lies 0.26 ± 0.05 V from that of the stack with no layer, for an unknown cause. So the zero of these shifts is unsure by about that much, and those from the blank were mostly more negative than the measured ones.", "threshold_shift_of_all_cells_V": {"mean": -0.312, "standard_error": 0.073, "cells": 125, "mean_from_the_stack_with_no_layer": -0.043}, "r2SCAN": {"vacuum_step_hafnia_less_silica_eV": -1.975, "slab_gap_eV": 3.216, "highest_filled_state_shares": {"O": 0.95, "Si": 0.03, "Hf": 0.0, "Dy": 0.02, "Ge": 0.0}, "lowest_empty_state_shares": {"O": 0.4, "Si": 0.0, "Hf": 0.6, "Dy": 0.0, "Ge": 0.0}, "threshold_shift_V": 0.121, "largest_force_left_eV_per_angstrom": 0.095, "dopants": {"Dy": {"effective_coordination_number": 5.18, "oxygen_bond_angstrom": 2.236, "share_of_its_oxygens_on_Si": 0.67, "share_of_its_oxygens_on_Hf": 0.44}, "Ge": {"effective_coordination_number": 3.93, "oxygen_bond_angstrom": 1.751, "share_of_its_oxygens_on_Si": 0.62, "share_of_its_oxygens_on_Hf": 0.38}}, "Si_O_Si_bridges": 36, "oxygens_on_one_Si": 26, "O_O_bonds": 0}, "structure_from_the_learned_potentials": {"cell_angstrom": [10.5, 10.5, 29.0], "elements": "O O O O O O O O O O Si O O Si O Si O Si Si Si O O Si O Si Si O O O O O O O O O Si Si Si Si O O O O Si Si Si Si O O O O O O Si O Si Si Si O Si Si O O O Si O O O O O O O Hf O O Hf O O O Hf Hf O Hf O Hf Hf Hf Hf O Hf O O Hf O O O Hf Hf Hf O O O O O O O O O O O O Hf Hf O Hf Hf O O O Hf O O Hf O O O O O Hf O O O O O O Hf O O Hf O O O O Hf O O Dy O O O Dy Dy O Dy O O O Ge O O Dy O Dy O Ge", "tags": "000000101001100110010111001110000001011111110011010100101011101010111111111211222211112211212122112222211112221211221211111121212122122122112222111111111111111111111", "positions_angstrom": [[5.554, 1.892, 6.141], [6.562, 4.452, 5.632], [10.26, 9.547, 7.578], [0.335, 1.472, 8.697], [4.855, 10.169, 7.505], [3.696, 0.195, 5.164], [8.003, 8.926, 14.023], [0.95, 10.071, 5.251], [9.56, 8.245, 11.91], [6.982, 8.707, 7.606], [5.445, 3.518, 6.435], [4.132, 9.257, 11.879], [6.79, 8.535, 11.885], [2.313, 3.588, 6.068], [0.058, 5.784, 7.844], [4.226, 6.394, 9.468], [3.867, 7.275, 13.653], [0.138, 5.9, 6.229], [1.889, 1.726, 8.3], [3.445, 7.804, 12.163], [4.656, 7.613, 8.41], [2.725, 5.795, 9.043], [3.366, 7.273, 15.252], [7.814, 4.09, 9.965], [2.177, 0.62, 5.625], [10.296, 10.442, 8.907], [5.666, 3.142, 13.25], [8.36, 0.028, 16.226], [8.204, 2.262, 11.942], [8.821, 9.131, 5.548], [3.919, 3.954, 5.977], [5.776, 3.847, 8.025], [0.394, 7.495, 5.879], [2.238, 0.575, 7.233], [6.264, 9.827, 5.365], [5.679, 9.672, 11.462], [7.304, 8.705, 5.993], [1.314, 9.63, 14.872], [1.004, 5.499, 9.206], [0.421, 6.308, 12.985], [8.869, 0.459, 9.466], [5.696, 5.575, 9.687], [5.749, 0.618, 12.235], [5.344, 1.532, 13.548], [7.601, 5.665, 6.075], [6.919, 4.729, 8.829], [8.13, 8.071, 12.674], [4.038, 6.803, 11.051], [7.612, 5.646, 7.697], [0.529, 4.093, 9.762], [9.173, 5.46, 5.628], [10.297, 9.147, 15.106], [2.057, 3.175, 7.616], [10.387, 9.056, 6.035], [0.758, 9.798, 10.024], [5.102, 0.3, 6.021], [10.132, 5.884, 19.96], [5.566, 8.991, 8.371], [1.874, 8.051, 11.912], [0.424, 7.349, 11.69], [9.574, 2.313, 12.846], [7.103, 7.134, 5.538], [1.086, 6.996, 20.291], [1.957, 2.213, 5.202], [8.738, 9.116, 15.452], [1.336, 4.87, 5.718], [5.739, 9.637, 9.856], [9.68, 1.528, 14.184], [6.158, 0.914, 14.829], [0.461, 6.65, 10.26], [2.68, 1.52, 9.684], [8.106, 6.396, 13.002], [3.038, 1.729, 15.936], [1.554, 0.337, 15.96], [7.276, 6.191, 18.079], [1.374, 7.209, 22.303], [8.638, 1.8, 20.213], [8.885, 4.602, 19.88], [8.374, 5.843, 23.779], [10.125, 4.544, 23.408], [4.877, 1.96, 22.306], [4.877, 5.84, 23.775], [10.177, 2.995, 19.446], [10.23, 1.286, 18.277], [4.831, 2.904, 18.429], [8.286, 8.011, 18.39], [6.623, 9.792, 23.405], [6.627, 4.547, 23.406], [9.973, 3.762, 17.533], [6.362, 0.061, 19.634], [6.623, 8.32, 22.013], [0.924, 4.675, 19.738], [1.374, 1.958, 22.307], [2.678, 6.656, 18.204], [1.373, 8.649, 23.828], [8.372, 0.59, 23.782], [4.536, 8.089, 18.293], [9.944, 0.056, 19.783], [10.122, 9.794, 23.406], [3.125, 3.069, 22.022], [10.125, 3.07, 22.02], [8.371, 8.649, 23.825], [4.878, 3.4, 23.832], [4.632, 9.613, 19.876], [1.3, 9.667, 20.037], [6.405, 8.877, 18.271], [4.783, 6.834, 19.904], [4.871, 0.59, 23.778], [10.125, 8.319, 22.016], [3.124, 8.321, 22.016], [3.379, 1.381, 17.938], [8.374, 7.208, 22.301], [3.139, 5.376, 19.736], [0.257, 2.008, 11.794], [4.874, 7.208, 22.301], [3.126, 4.544, 23.408], [4.877, 1.64, 20.101], [1.375, 5.839, 23.776], [6.837, 5.046, 15.309], [6.842, 5.19, 19.741], [10.034, 9.101, 18.243], [9.736, 5.387, 15.52], [1.236, 8.151, 18.646], [3.092, 4.043, 18.252], [8.375, 3.401, 23.832], [10.243, 6.487, 18.319], [10.122, 5.791, 21.82], [1.649, 3.064, 15.884], [8.375, 1.957, 22.308], [8.361, 7.898, 16.391], [1.374, 3.398, 23.836], [3.117, 0.542, 21.821], [4.94, 4.336, 19.955], [3.124, 5.793, 21.822], [10.12, 0.542, 21.823], [2.963, 0.34, 19.638], [4.874, 8.648, 23.829], [6.622, 0.542, 21.822], [8.046, 4.664, 16.788], [8.658, 6.958, 20.211], [1.371, 0.589, 23.78], [6.626, 5.792, 21.818], [6.627, 3.071, 22.019], [3.123, 9.795, 23.406], [6.739, 3.783, 18.257], [2.891, 9.254, 18.157], [4.859, 4.554, 14.947], [9.294, 4.018, 13.111], [6.244, 1.13, 17.837], [4.696, 2.983, 16.309], [9.47, 2.529, 9.991], [7.25, 4.163, 12.135], [1.312, 1.826, 20.21], [10.218, 1.866, 16.204], [3.793, 1.542, 14.028], [2.128, 8.296, 15.419], [1.69, 10.135, 13.44], [7.064, 1.236, 16.276], [8.154, 9.636, 19.86], [4.558, 7.608, 16.288], [1.332, 4.989, 17.016], [2.947, 5.707, 15.47], [1.874, 0.416, 11.401], [8.013, 2.679, 16.162], [9.584, 5.612, 13.827]]}, "structure_after_r2SCAN": {"cell_angstrom": [10.5, 10.5, 29.0], "elements": "O O O O O O O O O O Si O O Si O Si O Si Si Si O O Si O Si Si O O O O O O O O O Si Si Si Si O O O O Si Si Si Si O O O O O O Si O Si Si Si O Si Si O O O Si O O O O O O O Hf O O Hf O O O Hf Hf O Hf O Hf Hf Hf Hf O Hf O O Hf O O O Hf Hf Hf O O O O O O O O O O O O Hf Hf O Hf Hf O O O Hf O O Hf O O O O O Hf O O O O O O Hf O O Hf O O O O Hf O O Dy O O O Dy Dy O Dy O O O Ge O O Dy O Dy O Ge", "tags": "000000101001100110010111001110000001011111110011010100101011101010111111111211222211112211212122112222211112221211221211111121212122122122112222111111111111111111111", "positions_angstrom": [[5.554, 1.892, 6.141], [6.562, 4.452, 5.632], [10.26, 9.547, 7.578], [0.335, 1.472, 8.697], [4.855, 10.169, 7.505], [3.696, 0.195, 5.164], [8.095, 9.027, 13.919], [0.95, 10.071, 5.251], [9.624, 8.306, 11.823], [6.982, 8.707, 7.606], [5.445, 3.518, 6.435], [4.219, 9.303, 11.832], [6.848, 8.545, 11.827], [2.313, 3.588, 6.068], [0.058, 5.784, 7.844], [4.238, 6.386, 9.453], [3.892, 7.36, 13.592], [0.138, 5.9, 6.229], [1.889, 1.726, 8.3], [3.491, 7.878, 12.099], [4.656, 7.613, 8.41], [2.751, 5.77, 9.023], [3.456, 7.34, 15.192], [7.837, 4.11, 9.954], [2.177, 0.62, 5.625], [10.296, 10.442, 8.907], [5.75, 3.203, 13.16], [8.486, 0.097, 16.138], [8.25, 2.335, 11.932], [8.821, 9.131, 5.548], [3.919, 3.954, 5.977], [5.776, 3.847, 8.025], [0.394, 7.495, 5.879], [2.238, 0.575, 7.233], [6.264, 9.827, 5.365], [5.757, 9.706, 11.418], [7.304, 8.705, 5.993], [1.45, 9.688, 14.838], [1.032, 5.495, 9.184], [0.537, 6.4, 12.9], [8.877, 0.458, 9.475], [5.709, 5.579, 9.686], [5.855, 0.658, 12.164], [5.453, 1.592, 13.452], [7.601, 5.665, 6.075], [6.919, 4.729, 8.829], [8.207, 8.125, 12.598], [4.049, 6.822, 11.027], [7.612, 5.646, 7.697], [0.541, 4.106, 9.763], [9.173, 5.46, 5.628], [10.413, 9.24, 14.965], [2.057, 3.175, 7.616], [10.387, 9.056, 6.035], [0.764, 9.793, 10.012], [5.102, 0.3, 6.021], [10.29, 5.992, 19.802], [5.566, 8.991, 8.371], [1.932, 8.171, 11.819], [0.499, 7.437, 11.597], [9.643, 2.357, 12.791], [7.103, 7.134, 5.538], [1.217, 7.109, 20.134], [1.957, 2.213, 5.202], [8.862, 9.209, 15.326], [1.336, 4.87, 5.718], [5.796, 9.668, 9.821], [9.759, 1.546, 14.108], [6.288, 0.987, 14.722], [0.526, 6.688, 10.202], [2.706, 1.53, 9.663], [8.218, 6.454, 12.943], [3.154, 1.805, 15.825], [1.664, 0.409, 15.914], [7.426, 6.291, 17.94], [1.542, 7.304, 22.149], [8.796, 1.898, 20.071], [9.038, 4.715, 19.735], [8.541, 5.938, 23.625], [10.292, 4.639, 23.254], [5.044, 2.054, 22.152], [5.044, 5.935, 23.621], [10.321, 3.094, 19.312], [10.385, 1.381, 18.153], [4.983, 2.986, 18.293], [8.439, 8.114, 18.236], [6.79, 9.887, 23.251], [6.794, 4.642, 23.252], [10.098, 3.842, 17.41], [6.522, 0.148, 19.491], [6.79, 8.415, 21.859], [1.083, 4.778, 19.572], [1.541, 2.053, 22.153], [2.865, 6.748, 18.1], [1.54, 8.744, 23.674], [8.539, 0.686, 23.629], [4.711, 8.177, 18.171], [10.113, 0.139, 19.635], [10.289, 9.889, 23.252], [3.292, 3.164, 21.868], [10.292, 3.165, 21.866], [8.538, 8.744, 23.671], [5.045, 3.495, 23.678], [4.8, 9.686, 19.755], [1.468, 9.747, 19.881], [6.562, 8.986, 18.119], [4.998, 6.895, 19.762], [5.038, 0.685, 23.624], [10.292, 8.414, 21.862], [3.291, 8.416, 21.862], [3.544, 1.46, 17.812], [8.541, 7.303, 22.147], [3.311, 5.449, 19.595], [0.292, 2.004, 11.72], [5.04, 7.303, 22.147], [3.293, 4.639, 23.254], [5.04, 1.72, 19.965], [1.542, 5.934, 23.622], [6.955, 5.1, 15.162], [6.969, 5.283, 19.593], [10.196, 9.193, 18.096], [9.867, 5.458, 15.418], [1.405, 8.251, 18.47], [3.237, 4.119, 18.126], [8.542, 3.496, 23.679], [10.407, 6.571, 18.155], [10.289, 5.886, 21.666], [1.77, 3.142, 15.775], [8.542, 2.052, 22.154], [8.52, 7.966, 16.253], [1.541, 3.492, 23.682], [3.284, 0.637, 21.668], [5.088, 4.402, 19.835], [3.292, 5.888, 21.668], [10.287, 0.636, 21.669], [3.131, 0.417, 19.498], [5.041, 8.743, 23.675], [6.789, 0.637, 21.668], [8.178, 4.758, 16.644], [8.842, 7.076, 20.056], [1.538, 0.684, 23.626], [6.793, 5.887, 21.664], [6.794, 3.166, 21.865], [3.29, 9.89, 23.252], [6.874, 3.886, 18.12], [3.074, 9.346, 18.027], [4.957, 4.622, 14.806], [9.433, 4.073, 13.038], [6.391, 1.233, 17.708], [4.814, 3.074, 16.183], [9.461, 2.54, 9.958], [7.348, 4.252, 12.112], [1.474, 1.917, 20.061], [10.358, 1.96, 16.094], [3.907, 1.601, 13.944], [2.194, 8.33, 15.455], [1.922, 10.167, 13.429], [7.209, 1.325, 16.145], [8.314, 9.736, 19.709], [4.688, 7.697, 16.172], [1.462, 5.066, 16.921], [3.067, 5.771, 15.406], [1.898, 0.436, 11.357], [8.157, 2.769, 16.038], [9.71, 5.679, 13.726]]}, "notes_on_the_results": {"known_limit": "Where our DFT code holds a lanthanide's 4f shell in the core, it uses pslibrary's PAW files with an added f projector. That projector was set by agreement with VASP, so a repeat in VASP isn't wholly independent. "}, "run_times": ["melt and quench of 2 cells with the learned potential PET-MAD, 64 runs (165 atoms): 2,456 to 5,057 s each on 4 vCPUs (AMD EPYC, Intel Xeon).", "r²SCAN relaxation in our DFT code, 128 runs (165 atoms): 150 to 1,393 s each on 16 vCPUs (AMD EPYC, Intel Xeon).", "HSE06 single point in our DFT code, 3 runs (165 atoms): 461 to 1,679 s each on 16 vCPUs (AMD EPYC, Intel Xeon)."]}